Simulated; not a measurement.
{"formula": "C8H6N4O2", "space_group": "P2_1/c", "property": "relaxed structure and formation energy", "method": {"name": "r²SCAN+rVV10", "program": "dft", "known_error": "On molecular and organic crystals with hydrogen in our tests, none with a Hubbard U, it put 14 formation energies 0.1 eV per atom below their measured enthalpies, and made volumes 5% too small, on average. Its competing phases and elements may have used any of our builds. Put on one zero, their energies agreed within 0.13 meV per atom in nine of ten, but about one magnetic run in fifty ended in another state."}, "notes": ["The hull is built from a list of measured and predicted phases of these elements, in the same method. Most of those were relaxed by a learned potential and then loosely by DFT, which in a few left the potential's cell as it was.", "The formation energy leaves out zero-point energy, which matters with so much hydrogen.", "The cohesive energy is relative to free atoms, and not to free molecules.", "An organic compound can lie far above the hull and still keep, since its bonds change only over high barriers.", "The groups are judged by their atoms' distances, and leave out bonds to metals.", "A label such as C1 counts that element's sites, in the structure's order.", "The formation energy is relative to graphite, H₂ molecules, O₂ molecules and N₂ molecules.", "Our list of phases has no other structure of this formula, so none was compared.", "In a crystal of molecules, the gap in r²SCAN+rVV10 was typically 35 to 45% narrower than by G₀W₀ in our tests."], "caution": "Some of these results are doubtful; see the notes after them.", "values": {"formation_energy_eV_per_atom": -0.112, "energy_above_hull_meV_per_atom": 294, "cohesive_energy_eV_per_atom": 5.14, "band_gap_eV": 3.39, "gap_is_direct": false, "least_direct_gap_eV": 3.64, "density_g_per_cm3": 1.67, "volume_Å3_per_atom": 9.45, "magnetic_order": "none", "covalent_groups_of_non_metals_per_formula_unit": {"C8H6N4O2": 1}, "dimensions_of_bonding": 0, "is_polar": false, "nearest_neighbours_Å": {"H–O": 1.01, "C–H": 1.08, "C–O": 1.22, "N–N": 1.28, "C–N": 1.32, "C–C": 1.39}, "neighbours": {"C1, C4, C6 and C7": "1 H at 1.08 Å and 2 C at 1.39 to 1.40 Å (C–C–C 119 to 122°)", "C2": "3 C (2 at 1.40 and 1 at 1.49 Å)", "C3": "2 C at 1.39 and 1.40 Å and 1 N at 1.43 Å", "C5": "1 H at 1.08 Å and 2 N at 1.32 and 1.34 Å (N–C–N 108°)", "C8": "2 O at 1.22 and 1.32 Å (123° apart) and 1 C at 1.49 Å", "H1, H2, H3, H4 and H5": "1 C at 1.08 Å", "H6": "1 O at 1.01 Å, facing 1 N at 1.67 Å (O–H···N 172°)", "O1": "1 C at 1.22 Å", "O2": "1 H at 1.01 Å and 1 C at 1.32 Å", "N1 and N2": "2 N at 1.28 to 1.36 Å (107 to 110° apart)", "N3": "2 C at 1.34 and 1.43 Å and 1 N at 1.36 Å", "N4": "1 C at 1.32 Å and 1 N at 1.36 Å (C–N–N 107°)"}, "lowest_mixture_of_other_formulas": [{"formula": "NH4CH2O2N", "space_group": "Ibam", "share_of_atoms": 0.55, "formation_energy_eV_per_atom": -0.731, "structure_is_from": "the Materials Project"}, {"formula": "C", "share_of_atoms": 0.35}, {"formula": "N2", "space_group": "P4_2/mnm", "share_of_atoms": 0.1, "formation_energy_eV_per_atom": -0.047, "structure_is_from": "the Materials Project"}], "energy_above_that_mixture_meV_per_atom": 294}, "structure": {"cell": {"a": 3.606, "b": 15.898, "c": 13.658, "beta": 105.13}, "sites": [["C", "4e", 0.0679, 0.0077, 0.3684], ["C", "4e", 0.0926, 0.5607, 0.8062], ["C", "4e", 0.0732, 0.0513, 0.7982], ["C", "4e", 0.107, 0.5825, 0.1711], ["C", "4e", 0.2035, 0.1972, 0.8704], ["C", "4e", 0.2457, 0.5236, 0.3383], ["C", "4e", 0.2603, 0.5911, 0.275], ["C", "4e", 0.3101, 0.6369, 0.8521], ["H", "4e", 0.1219, 0.6336, 0.1198], ["H", "4e", 0.1965, 0.0021, 0.4489], ["H", "4e", 0.2939, 0.2261, 0.809], ["H", "4e", 0.3708, 0.5282, 0.4192], ["H", "4e", 0.3949, 0.6493, 0.3074], ["H", "4e", 0.4419, 0.1873, 0.5195], ["O", "4e", 0.4076, 0.6932, 0.8033], ["O", "4e", 0.3993, 0.636, 0.9523], ["N", "4e", 0.003, 0.1018, 0.9593], ["N", "4e", 0.0742, 0.1698, 0.0116], ["N", "4e", 0.0823, 0.1175, 0.8692], ["N", "4e", 0.2004, 0.2304, 0.9584]], "relaxed_in": "r²SCAN+rVV10", "before_relaxation": {"source": "a measured one from the Crystallography Open Database", "space_group": "P2_1/c", "cell": {"a": 3.841, "b": 16.073, "c": 13.706, "beta": 105.12}, "sites": [["C", "4e", 0.0723, 0.0059, 0.3673], ["C", "4e", 0.0844, 0.5615, 0.8041], ["C", "4e", 0.0871, 0.0521, 0.7989], ["C", "4e", 0.0974, 0.5795, 0.1703], ["C", "4e", 0.2332, 0.1951, 0.8742], ["C", "4e", 0.2566, 0.5216, 0.3366], ["C", "4e", 0.2579, 0.5879, 0.2723], ["C", "4e", 0.2926, 0.6377, 0.8471], ["H", "4e", 0.1071, 0.6234, 0.1251], ["H", "4e", 0.1876, 0.0004, 0.4406], ["H", "4e", 0.3029, 0.22, 0.8189], ["H", "4e", 0.36, 0.5264, 0.408], ["H", "4e", 0.367, 0.6382, 0.296], ["H", "4e", 0.4938, 0.1855, 0.5298], ["O", "4e", 0.3709, 0.6928, 0.7971], ["O", "4e", 0.3913, 0.6368, 0.9465], ["N", "4e", 0.0136, 0.1036, 0.9585], ["N", "4e", 0.0878, 0.1706, 0.0113], ["N", "4e", 0.1048, 0.1179, 0.8707], ["N", "4e", 0.2269, 0.229, 0.9604]]}}, "measured": ["Measured at an unlisted temperature: a = 3.841 Å, b = 16.073 Å, c = 13.706 Å and β = 105.12° (Lyakhov et al., Acta Crystallographica C, 2001; COD 2012360). The relaxed volume is 7.5% smaller. In the measured cell, the relaxed fractional coordinates put every atom but H within 0.15 Å of its measured place, and every H within 0.25 Å. A measured place of H is often rough, above all where it was found with X-rays, which hardly see H and put it too near the atom that it is bonded to."], "notes_on_the_results": {"notes": ["DFT reaches this structure both by itself and after a learned potential has taken the relaxation's first steps. No distortion of lower symmetry was looked for, except any that an order of spins or orbitals brings, so the crystal may be unstable against one.", "Its volume ends 7% smaller and its cell's a ends 6% shorter than in the measured structure from which it began. The calculation leaves out thermal and zero-point expansion.", "The strongest bonds, judged by their lengths, form separate C₈H₆O₂N₄ groups, and the shortest contact between those is H–N at 1.67 Å. Between atoms other than H it is O–N at 2.68 Å.", "No moments survive from a start with parallel spins.", "The band gap is indirect, from Γ to the zone-boundary point k = (0.5, 0, 0). The least direct gap lies at Γ. Here k is in the reciprocal axes of the conventional cell."]}, "run_times": {"relaxation_and_ground_state": ["The learned potential PET-MAD, first guess at the structure, which DFT may not use (80 atoms): 48 s on 4 vCPUs (AMD EPYC).", "r²SCAN+rVV10 single point, 2 runs (80 atoms, 12 k-points, spin-polarised): 12 to 24 s each on 16 vCPUs.", "r²SCAN+rVV10 relaxation, 5 runs (80 atoms): from 22 s (8 k-points, 9 steps) to 47 s (12 k-points, 15 steps) on 16 vCPUs (Intel Xeon), summing to 2.6 min.", "r²SCAN+rVV10 single point with band energies, 3 runs (80 atoms, 20 k-points): from 16 s (bands at 15 k-points) to 34 s (bands at 39 k-points) on 16 vCPUs (Intel Xeon), summing to 75 s.", "Together these used 75 vCPU-minutes."]}}